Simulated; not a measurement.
{"formula": "NaSc(BH4)4", "space_group": "Cmcm", "property": "Bader charges", "method": {"name": "r²SCAN, with Bader's analysis of the density", "program": "our DFT code", "known_error": "In our tests on over 100 crystals, our DFT code's and VASP's mean charges of an element differed by 0.01 e in the median, and by about 0.3 e at most, in perchlorates, where our DFT code's match a calculation with all the electrons."}, "notes": ["A Bader charge is not an oxidation state: in a salt it's usually smaller, and in an alloy it also counts how the atoms share the space.", "Our own script averages the atoms' charges, and gives any maximum of the density on a bond between two like atoms of a non-metal or metalloid to those atoms.", "The remaining notes are on the crystal's structure and ground state.", "The gap in r²SCAN is typically 20 to 30% too narrow, by our tests."], "structure": {"cell": {"a": 8.065, "b": 11.863, "c": 8.91}, "sites": [["Na", "4a", 0, 0, 0], ["Sc", "4c", 0, 0.35, 0.25], ["B", "8f", 0, 0.2386, 0.0387], ["B", "8g", 0.2347, 0.4632, 0.25], ["H", "8f", 0, 0.1835, 0.5737], ["H", "8f", 0, 0.3395, 0.0078], ["H", "8g", 0.1411, 0.019, 0.25], ["H", "8g", 0.2345, 0.8618, 0.25], ["H", "16h", 0.1226, 0.2217, 0.1182], ["H", "16h", 0.1486, 0.4826, 0.1394]], "relaxed_in": "r²SCAN", "starting_structure": "a calculated one from the Materials Project"}, "values": {"mean_charges_e": {"Na": 0.91, "Sc": 1.95, "B": 1.75, "H": -0.62}, "mean_basin_volumes_Å3": {"Na": 10.5, "Sc": 9.3, "B": 4.0, "H": 10.5}}, "ground_state": {"method": "r²SCAN", "program": "our DFT code", "energy_above_hull_meV_per_atom": 0, "magnetic_order": "none"}, "notes_on_the_results": {"notes": ["The basins leave out 4% of the cell, where the density is under 0.001 electrons per bohr³."]}, "run_times": {"this_property": ["Our DFT code, r²SCAN single point with Bader charges (44 atoms, 108 k-points): 15 s on 16 vCPUs (AMD EPYC)."]}}